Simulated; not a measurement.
{"formula": "CsCuRu2O8", "space_group": "R-3", "property": "plasma frequency and Fermi velocity", "method": {"name": "r²SCAN+U (U = 3 eV on Cu)", "program": "The DFT code and BoltzTraP2 26.3.1", "known_error": "In our tests on 28 metals, its plasma frequencies missed the measured ones by 13% in the median and were mostly too high, most of all in the magnets Fe and FeSn, at 1.7 and 2.6 times the measured."}, "notes": ["BoltzTraP2 interpolated the bands from 490 irreducible k-points. The sums over the Fermi surface are at 300 K, without spin–orbit coupling. The plasma frequency is Drude's, unscreened. All electrons are taken to have one mean free path λ, which isn't calculated. Correlations that make electrons heavier are left out.", "These figures depend on the U, and this method can leave a real Mott insulator metallic.", "These are the figures of the magnetic order that is given, and can change much with that order.", "The remaining notes are on the crystal's structure and ground state.", "r²SCAN+U can choose the wrong magnetic order, or give one to a crystal that really has none."], "caution": "The crystal's structure or ground state is in some doubt; see the notes after the results.", "structure": {"cell": {"a": 5.15, "c": 26.564}, "sites": [["Cs", "3a", 0, 0, 0], ["Cu", "3b", 0, 0, 0.5], ["Ru", "6c", 0, 0, 0.2321], ["O", "6c", 0, 0, 0.2974], ["O", "18f", -0.002, 0.3537, 0.122]], "relaxed_in": "r²SCAN+U (U = 3 eV on Cu)", "starting_structure": "a calculated one from the Alexandria database"}, "values": {"plasma_frequency_eV": 0.68, "rms_fermi_velocity_1e5_m_per_s": 1.01, "resistivity_times_mean_free_path_1e-16_ohm_m2": 124, "lowest_plasma_frequency_eV": 0.33, "highest_plasma_frequency_eV": 0.8, "resistivity_times_mean_free_path_along_best_axis_1e-16_ohm_m2": 94.6, "resistivity_times_mean_free_path_along_worst_axis_1e-16_ohm_m2": 323, "spin_polarisation_of_current_percent": 100}, "ground_state": {"method": "r²SCAN+U", "program": "dft", "energy_above_hull_meV_per_atom": 62, "magnetic_order": "ferrimagnetic", "kind_of_order_is_decided_in_this_method": false}, "notes_on_the_results": {"notes": ["The plasma frequency is 0.80 eV in the ab plane and 0.33 along c, with a root mean square of 0.68.", "The resistivity times λ is 94.6 × 10⁻¹⁶ Ω m² in the ab plane and 323 along c, with a harmonic mean of 124.", "The mean plasma frequency is 0.68 eV for the majority spin and 0.00 eV for the minority spin, which add in squares. In these sums the two spins have 0.29 and 0.00 states per eV and atom. With one relaxation time, the current's spin polarisation is 100%, in favour of the majority spin.", "The remaining notes are on the crystal's structure and ground state.", "The magnetic order is undecided, since the lowest states are too close to rank with confidence.", "The crystal comes out as a metal with its U, which suits insulators: a U favours moments, and an order of charges or orbitals that would open a gap can be missed.", "The ground state leaves out spin–orbit coupling, which is strong on Ru, and can change or remove the moments, and with them the order and any gap."]}, "run_times": {"this_property": ["r²SCAN+U single point with band energies, 5 runs (12 atoms, 512 k-points, spin-polarised): from 26 s (bands at 68 k-points) to 2.6 min (bands at 320 k-points) on 16 vCPUs (Intel Xeon), summing to 5.4 min.", "BoltzTraP2, band interpolation and Boltzmann transport, 3 runs (12 atoms, 5 bands): from 3 s (68 irreducible k-points) to 3 s (490 irreducible k-points) on 4 vCPUs (AMD EPYC), summing to 9 s.", "Together these used 88 vCPU-minutes."]}}